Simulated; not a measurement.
{"formula": "BaSrW2O8", "space_group": "I-4m2", "property": "Bader charges", "method": {"name": "r²SCAN, with Bader's analysis of the density", "program": "our DFT code", "known_error": "In our tests on over 100 crystals, our DFT code's and VASP's mean charges of an element differed by 0.01 e in the median, and by about 0.3 e at most, in perchlorates, where our DFT code's match a calculation with all the electrons."}, "notes": ["A Bader charge is not an oxidation state: in a salt it's usually smaller, and in an alloy it also counts how the atoms share the space.", "Our own script averages the atoms' charges, and gives any maximum of the density on a bond between two like atoms of a non-metal or metalloid to those atoms.", "The values leave out spin–orbit coupling.", "The remaining notes are on the crystal's structure and ground state.", "In a wide-gap oxide of Ti, V, Nb, Ta, Mo or W, the gap in r²SCAN is typically 0 to 15% below the measured edge of absorption, by our tests."], "structure": {"cell": {"a": 7.871, "c": 7.028}, "sites": [["Ba", "2a", 0, 0, 0], ["Sr", "2c", 0, 0.5, 0.25], ["W", "2b", 0, 0, 0.5], ["W", "2d", 0, 0.5, 0.75], ["O", "8i", 0.181, 0, 0.6524], ["O", "8i", 0.3242, 0, 0.0914]], "relaxed_in": "r²SCAN", "starting_structure": "a calculated one from the Alexandria database"}, "values": {"mean_charges_e": {"Ba": 1.67, "Sr": 1.71, "W": 2.92, "O": -1.15}, "mean_basin_volumes_Å3": {"Ba": 23.4, "Sr": 17.8, "W": 11.8, "O": 19.1}}, "ground_state": {"method": "r²SCAN", "program": "our DFT code", "energy_above_hull_meV_per_atom": 58, "magnetic_order": "none"}, "run_times": {"this_property": ["Our DFT code, r²SCAN single point with Bader charges (12 atoms, 192 k-points): 18 s on 4 vCPUs (AMD EPYC)."]}}